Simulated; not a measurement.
{"material": "amorphous SiO₂/largely crystalline HfO₂ with an oxide layer of 75% Tb and 25% Pr", "family": "dipole layers between amorphous silica and largely crystalline hafnia", "design": {"dopant": "Pr", "codopant": "Tb", "share": 75}, "added_cations_1e14_per_cm2": {"Pr": 1.81, "Tb": 5.44}, "method": "Learned potentials made this structure. NEP89 quenched the two films, and PET-MAD relaxed them, and then, with every mass set to 25 u, melted the middle of the stack at 5000 K, held it at 3200 K for 4.5 ps, cooled it to 1400 K in 9 ps and then to 100 K, and relaxed it. r²SCAN in our DFT code at 500 eV (PAW, Γ point, dipole correction) then relaxed it for up to 12 steps, towards 0.12 eV/Å. Atoms tagged 0 stayed where the potentials put them, and those tagged 2 moved as one body. The undoped stacks' and crystalline oxides' values were calculated beforehand in our DFT code, with the same PAW files. A threshold shift is the vacuum step of a blank, which is the same stack with a layer of HfO₂, less this stack's. The learned potential is poor for open 4f shells, so it melted La in place of Pr, and only the DFT relaxation tells the two apart. There Pr is trivalent, with its 4f electrons held in the core, so their levels are left out of the gap. The learned potential is poor for open 4f shells, so it melted Y in place of Tb, and only the DFT relaxation tells the two apart. There Tb is trivalent, with its 4f electrons held in the core, so their levels are left out of the gap.", "check_against_measurements": "This method missed its check: for six elements, differences between mean shifts were 0.32 V off, where 0.25 was allowed and predicting no change gives 0.44. That supports a large change's direction, and not its size. The other quantities are unchecked. No measured shift was compared for Pr. No measured shift was compared for Tb.", "limits": "There is no silicon channel, gate metal or fixed charge, and the layer was put at the interface by hand. The potentials have no explicit long-range electrostatics. PET-MAD's energies favour large dipoles more than r²SCAN's do, so it probably exaggerates differences between layers. The slab's free faces can set its gap. The melt's height is fixed by an assumed volume for each oxide, which the added thickness mostly repeats.", "note": "This is one small glass. Its step scatters from glass to glass by 0.6 to 1.2 V, depending on the layer, so only the mean of many is a prediction. A state's shares are as our DFT code divides it among the atoms, and another division would give other shares.", "caution": "Some of these results are doubtful; see the notes after them.", "zero_of_the_shifts": "The blank only adds HfO₂ to HfO₂, which should shift nothing, yet its vacuum step lies 0.26 ± 0.05 V from that of the stack with no layer, for an unknown cause. So the zero of these shifts is unsure by about that much, and those from the blank were mostly more negative than the measured ones.", "threshold_shift_of_all_cells_V": {"mean": -0.464, "standard_error": 0.074, "cells": 128, "mean_from_the_stack_with_no_layer": -0.199}, "r2SCAN": {"vacuum_step_hafnia_less_silica_eV": -1.395, "slab_gap_eV": 3.828, "highest_filled_state_shares": {"O": 0.95, "Si": 0.03, "Hf": 0.0, "Tb": 0.01, "Pr": 0.01}, "lowest_empty_state_shares": {"O": 0.39, "Si": 0.0, "Hf": 0.61, "Tb": 0.0, "Pr": 0.0}, "threshold_shift_V": 0.224, "largest_force_left_eV_per_angstrom": 1.428, "dopants": {"Pr": {"effective_coordination_number": 5.03, "oxygen_bond_angstrom": 2.382, "share_of_its_oxygens_on_Si": 0.5, "share_of_its_oxygens_on_Hf": 0.4}, "Tb": {"effective_coordination_number": 5.5, "oxygen_bond_angstrom": 2.276, "share_of_its_oxygens_on_Si": 0.39, "share_of_its_oxygens_on_Hf": 0.61}}, "Si_O_Si_bridges": 42, "oxygens_on_one_Si": 12, "O_O_bonds": 0}, "structure_from_the_learned_potentials": {"cell_angstrom": [10.5, 10.5, 29.0], "elements": "O O O O O Si Si O O O O O O O Si O O Si O O O Si Si Si Si O O Si O O O Si O Si O O O O O O O Si O O O Si O Si O O Si Si O O Si O Si O O Si Si O O O Si O Si O O Si O Si Hf Hf Hf Hf Hf O O O O Hf O O Hf O Hf Hf Hf O O O O Hf O Hf O O O O O O O O O O O O O O O Hf Hf O Hf O Hf O O O Hf O Hf O O O O Hf O Hf O Hf Hf Hf O O O O O O O O O Hf O O O Tb O O Pr O O Tb O Tb O O Pr O Tb Tb O Tb", "tags": "11101111001111100001111010001011000001101101100001000001001011000110000121212121212221212211122211122221221121121221221211112211111121221221221111111111111111111111", "positions_angstrom": [[6.977, 9.998, 16.448], [2.293, 7.487, 10.276], [2.152, 4.809, 9.978], [6.349, 4.383, 5.658], [6.806, 8.991, 9.195], [7.579, 7.08, 14.807], [2.633, 6.052, 10.94], [6.549, 5.103, 11.452], [3.03, 7.819, 6.011], [0.044, 4.913, 8.389], [0.222, 2.361, 11.965], [8.14, 3.154, 12.037], [7.916, 9.573, 11.583], [5.972, 7.794, 11.322], [3.378, 0.596, 14.237], [4.617, 9.996, 6.179], [5.6, 1.878, 5.665], [1.66, 4.864, 8.445], [2.139, 3.711, 7.413], [6.122, 7.458, 14.138], [4.281, 5.91, 10.896], [6.757, 3.481, 11.273], [2.465, 8.847, 9.373], [7.954, 4.515, 5.923], [5.814, 6.318, 10.64], [3.749, 8.804, 8.359], [10.024, 2.492, 7.344], [2.183, 3.877, 5.792], [6.596, 3.006, 9.73], [4.959, 3.397, 7.738], [2.302, 5.897, 12.505], [9.686, 3.431, 11.387], [3.728, 3.622, 5.362], [8.817, 10.15, 6.059], [9.662, 0.844, 5.327], [1.021, 2.878, 5.197], [1.15, 9.013, 8.357], [5.589, 10.494, 11.168], [6.375, 6.402, 9.137], [2.187, 6.271, 7.85], [10.065, 4.909, 11.837], [4.775, 1.366, 11.494], [5.723, 0.973, 8.137], [10.133, 0.098, 10.134], [2.527, 10.078, 10.367], [6.803, 7.678, 8.209], [1.872, 5.429, 5.383], [10.202, 9.527, 8.841], [5.679, 7.827, 7.04], [3.617, 1.091, 12.6], [5.149, 3.364, 6.11], [10.038, 2.383, 5.716], [9.385, 9.998, 7.56], [8.171, 4.303, 7.538], [5.798, 0.552, 6.555], [4.249, 1.963, 10.051], [9.48, 3.697, 8.286], [8.848, 3.365, 5.176], [9.048, 1.428, 17.994], [4.233, 8.568, 6.845], [6.529, 9.236, 10.789], [9.324, 3.185, 9.795], [7.244, 10.468, 6.175], [8.555, 5.945, 5.406], [9.135, 7.288, 6.125], [5.62, 2.646, 12.089], [5.35, 2.346, 8.904], [8.223, 7.359, 7.484], [0.26, 7.228, 6.303], [1.817, 6.752, 6.338], [8.934, 8.699, 5.324], [9.47, 9.375, 11.15], [0.918, 1.412, 23.387], [4.451, 4.912, 19.569], [3.513, 3.162, 22.303], [10.478, 8.546, 19.595], [8.761, 6.662, 22.279], [3.566, 3.147, 20.233], [2.397, 4.911, 22.007], [3.816, 4.585, 17.657], [7.642, 4.913, 21.995], [4.439, 3.064, 16.429], [4.884, 3.166, 23.776], [7.326, 10.156, 23.813], [6.178, 1.411, 23.399], [10.395, 9.394, 12.446], [3.514, 6.664, 22.3], [7.569, 2.945, 18.45], [8.759, 10.162, 22.278], [2.07, 3.16, 23.824], [8.928, 3.056, 20.195], [1.451, 0.109, 16.719], [9.545, 8.354, 9.854], [6.178, 4.912, 23.396], [10.128, 3.162, 23.754], [0.923, 4.91, 23.389], [4.14, 8.783, 17.909], [5.948, 3.489, 19.453], [1.06, 5.661, 18.47], [4.923, 1.418, 21.817], [4.924, 8.412, 21.816], [7.327, 6.662, 23.81], [2.069, 6.662, 23.816], [3.887, 1.463, 17.907], [7.643, 8.412, 21.992], [10.17, 1.416, 21.798], [6.672, 1.095, 19.088], [9.249, 8.617, 18.02], [10.171, 8.416, 21.799], [7.108, 7.111, 16.381], [6.732, 8.745, 19.126], [6.18, 8.41, 23.394], [7.935, 10.323, 14.745], [7.326, 3.163, 23.812], [0.922, 8.413, 23.387], [9.382, 6.704, 20.047], [3.512, 10.165, 22.299], [4.882, 10.165, 23.771], [8.159, 5.644, 14.371], [2.068, 10.163, 23.82], [2.548, 10.067, 18.253], [5.174, 4.09, 14.859], [4.806, 1.597, 19.676], [1.571, 8.31, 18.473], [10.129, 6.663, 23.754], [4.882, 6.664, 23.776], [1.692, 4.264, 15.805], [4.896, 8.187, 19.666], [9.567, 3.351, 15.194], [2.087, 5.934, 16.755], [3.572, 6.672, 20.202], [10.225, 4.752, 19.507], [8.76, 3.163, 22.279], [10.255, 1.448, 19.705], [2.395, 1.414, 22.004], [10.171, 4.91, 21.801], [9.057, 10.179, 20.109], [2.398, 8.416, 22.006], [4.921, 4.917, 21.816], [1.11, 10.475, 19.669], [10.126, 10.168, 23.753], [7.642, 1.412, 22.001], [5.839, 6.355, 19.169], [7.857, 10.144, 18.265], [4.388, 9.971, 14.724], [3.342, 1.92, 15.17], [7.126, 1.392, 14.08], [5.166, 8.441, 15.997], [6.49, 2.893, 16.751], [0.86, 6.993, 15.56], [0.1, 5.202, 14.01], [3.686, 6.78, 15.723], [0.609, 2.95, 18.706], [7.804, 6.809, 18.37], [8.637, 8.326, 14.541], [0.456, 2.239, 16.354], [9.659, 0.402, 15.342], [8.633, 4.71, 18.239], [4.397, 5.861, 13.747], [3.925, 10.189, 20.099], [7.444, 3.403, 14.662], [0.506, 9.186, 15.144], [1.877, 10.498, 13.977], [1.339, 0.551, 11.848]]}, "structure_after_r2SCAN": {"cell_angstrom": [10.5, 10.5, 29.0], "elements": "O O O O O Si Si O O O O O O O Si O O Si O O O Si Si Si Si O O Si O O O Si O Si O O O O O O O Si O O O Si O Si O O Si Si O O Si O Si O O Si Si O O O Si O Si O O Si O Si Hf Hf Hf Hf Hf O O O O Hf O O Hf O Hf Hf Hf O O O O Hf O Hf O O O O O O O O O O O O O O O Hf Hf O Hf O Hf O O O Hf O Hf O O O O Hf O Hf O Hf Hf Hf O O O O O O O O O Hf O O O Tb O O Pr O O Tb O Tb O O Pr O Tb Tb O Tb", "tags": "11101111001111100001111010001011000001101101100001000001001011000110000121212121212221212211122211122221221121121221221211112211111121221221221111111111111111111111", "positions_angstrom": [[7.453, 9.628, 16.0], [2.335, 7.441, 10.258], [2.21, 4.767, 9.952], [6.349, 4.383, 5.658], [6.798, 9.008, 9.147], [7.684, 6.609, 14.407], [2.682, 6.007, 10.916], [6.602, 5.041, 11.396], [3.03, 7.819, 6.011], [0.044, 4.913, 8.389], [0.314, 2.41, 11.916], [8.228, 3.112, 11.946], [7.838, 9.646, 11.492], [5.984, 7.788, 11.292], [3.499, 0.572, 14.203], [4.617, 9.996, 6.179], [5.6, 1.878, 5.665], [1.66, 4.864, 8.445], [2.139, 3.711, 7.413], [6.162, 6.828, 13.838], [4.329, 5.862, 10.935], [6.818, 3.429, 11.232], [2.465, 8.823, 9.374], [7.954, 4.515, 5.923], [5.858, 6.294, 10.661], [3.749, 8.804, 8.359], [10.024, 2.492, 7.344], [2.183, 3.877, 5.792], [6.627, 2.963, 9.693], [4.959, 3.397, 7.738], [2.332, 5.791, 12.465], [9.765, 3.456, 11.308], [3.728, 3.622, 5.362], [8.817, 10.15, 6.059], [9.662, 0.844, 5.327], [1.021, 2.878, 5.197], [1.15, 9.013, 8.357], [5.471, 10.439, 11.083], [6.369, 6.406, 9.137], [2.187, 6.271, 7.85], [10.125, 4.942, 11.692], [4.774, 1.351, 11.445], [5.723, 0.973, 8.137], [10.124, 0.156, 10.084], [2.465, 10.016, 10.417], [6.803, 7.678, 8.209], [1.872, 5.429, 5.383], [10.202, 9.527, 8.841], [5.679, 7.827, 7.04], [3.63, 1.13, 12.582], [5.149, 3.364, 6.11], [10.038, 2.383, 5.716], [9.385, 9.998, 7.56], [8.171, 4.303, 7.538], [5.798, 0.552, 6.555], [4.234, 2.001, 10.039], [9.48, 3.697, 8.286], [8.848, 3.365, 5.176], [9.81, 1.327, 17.667], [4.233, 8.568, 6.845], [6.469, 9.23, 10.726], [9.346, 3.128, 9.758], [7.244, 10.468, 6.175], [8.555, 5.945, 5.406], [9.135, 7.288, 6.125], [5.727, 2.535, 12.058], [5.349, 2.347, 8.893], [8.223, 7.359, 7.484], [0.26, 7.228, 6.303], [1.817, 6.752, 6.338], [8.934, 8.699, 5.324], [9.386, 9.515, 11.098], [1.714, 1.239, 23.008], [5.257, 4.75, 19.222], [4.309, 2.99, 21.923], [11.168, 8.381, 19.224], [9.557, 6.489, 21.9], [4.382, 2.971, 19.865], [3.192, 4.738, 21.627], [4.561, 4.388, 17.361], [8.437, 4.74, 21.615], [5.058, 2.832, 16.238], [5.679, 2.994, 23.396], [8.121, 9.984, 23.433], [6.974, 1.238, 23.019], [10.184, 9.648, 12.477], [4.31, 6.491, 21.92], [8.356, 2.784, 18.089], [9.555, 9.989, 21.899], [2.866, 2.987, 23.444], [9.73, 2.841, 19.832], [1.991, 0.26, 16.905], [9.557, 8.396, 9.897], [6.974, 4.739, 23.016], [10.924, 2.989, 23.375], [1.718, 4.737, 23.01], [4.816, 8.563, 17.638], [6.776, 3.3, 19.188], [1.83, 5.612, 18.387], [5.719, 1.246, 21.438], [5.719, 8.24, 21.436], [8.123, 6.49, 23.431], [2.864, 6.49, 23.436], [4.639, 1.186, 17.659], [8.438, 8.239, 21.612], [10.966, 1.243, 21.418], [7.477, 0.894, 18.643], [10.017, 8.488, 17.536], [10.967, 8.243, 21.42], [7.388, 6.802, 16.011], [7.565, 8.612, 18.626], [6.975, 8.237, 23.015], [8.533, 9.866, 14.221], [8.122, 2.99, 23.433], [1.718, 8.24, 23.007], [10.066, 6.577, 19.672], [4.307, 9.992, 21.919], [5.678, 9.992, 23.391], [8.441, 5.227, 14.134], [2.863, 9.99, 23.44], [3.365, 9.975, 18.109], [5.618, 3.699, 14.62], [5.683, 1.438, 19.355], [2.13, 8.257, 17.729], [10.925, 6.49, 23.374], [5.678, 6.491, 23.396], [2.219, 4.351, 15.473], [5.792, 8.011, 19.295], [10.104, 3.062, 14.913], [2.456, 5.983, 16.548], [4.394, 6.521, 19.823], [10.949, 4.589, 19.222], [9.555, 2.99, 21.9], [11.089, 1.226, 19.292], [3.191, 1.242, 21.625], [10.966, 4.738, 21.422], [9.862, 9.978, 19.661], [3.193, 8.243, 21.626], [5.717, 4.744, 21.437], [1.938, 10.145, 19.572], [10.922, 9.995, 23.373], [8.438, 1.239, 21.621], [6.7, 6.171, 18.878], [8.597, 10.033, 17.58], [4.569, 9.962, 14.589], [3.511, 1.892, 15.162], [7.727, 1.017, 13.786], [5.577, 8.298, 15.579], [7.126, 2.677, 16.512], [0.967, 6.776, 15.489], [0.335, 5.088, 13.892], [3.902, 6.811, 15.455], [1.378, 2.849, 18.383], [8.542, 6.651, 17.835], [8.58, 7.857, 13.879], [1.254, 2.24, 16.062], [9.934, -0.147, 15.523], [9.431, 4.545, 17.858], [4.395, 5.363, 13.698], [4.751, 10.016, 19.778], [7.934, 3.043, 14.417], [1.098, 9.023, 15.758], [1.959, 10.54, 14.098], [1.363, 0.571, 11.929]]}, "notes_on_the_results": {"known_limit": "Where our DFT code holds a lanthanide's 4f shell in the core, it uses pslibrary's PAW files with an added f projector. That projector was set by agreement with VASP, so a repeat in VASP isn't wholly independent. "}, "run_times": ["melt and quench of 2 cells with the learned potential PET-MAD, 64 runs (164 atoms): 2,642 to 5,636 s each on 4 vCPUs (AMD EPYC, Intel Xeon).", "r²SCAN relaxation in our DFT code, 128 runs (164 atoms): 145 to 1,518 s each on 16 vCPUs (AMD EPYC, Intel Xeon).", "HSE06 single point in our DFT code, 4 runs (164 atoms): 459 to 726 s each on 16 vCPUs (AMD EPYC)."]}